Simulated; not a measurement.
{"formula": "Y3InS6", "space_group": "Pnnm", "property": "lattice thermal conductivity", "of": {"temperature_K": 600}, "method": {"name": "the phonons' Boltzmann equation with three-phonon, four-phonon and isotope scattering, and wave-like tunnelling between branches, on forces from r²SCAN", "program": "The DFT code, phono3py 4.13 and FourPhonon 1.3, with our own scripts for the force constants", "known_error": "In our test of r²SCAN near 300 K on 7 crystals with such strongly damped phonons, it was typically a factor of 1.4 from the measured value, and mostly too low."}, "notes": ["The crystal is taken as perfectly ordered, and any mixing of its elements on one kind of site, as in a solid solution, would usually lower the conductivity, and greatly if their masses differ widely.", "The conductivity is a mean over directions, for the perfect lattice as it is at 0 K, whether or not that survives to this temperature.", "The force constants were fitted to the forces in 36 randomly displaced supercells, with Born charges found by perturbation theory with r²SCAN.", "The strongest bonds set the cubic forces' share, which says little of a loosely held atom.", "The carriers' medians are weighted by the heat that each mode carries, and that of the free path needn't be the product of the other two. These medians follow whichever modes still carry the heat, so more scattering can raise them.", "Branches are counted from the lowest at each wavevector.", "The phonons' mesh has 117 wavevectors, and a listed mode's share of the heat is that of all its equivalent wavevectors together. The modes nearest Γ also stand for the longer waves that the mesh misses, so their shares, and those of the lowest frequencies, depend on the mesh. The four-phonon rates are sampled at random, so the lifetime and share of a mode that is scattered mostly that way can be far off.", "Tunnelling between branches is in the conductivity, and is left out of the shares of the heat and of the medians.", "An element's sites are numbered in the order in which the structure lists them.", "Wavevectors q are in the reciprocal axes of the conventional cell.", "The remaining notes are on the crystal's structure and ground state.", "The gap in r²SCAN is typically 20 to 30% too narrow, by our tests."], "caution": "Some of these results are doubtful; see the notes after them.", "values": {"conductivity_W_per_m_K": 0.98, "conductivity_by_axis_W_per_m_K": {"a": 0.73, "b": 0.79, "c": 1.4}, "isotopically_pure_conductivity_W_per_m_K": 0.99, "conductivity_in_100_nm_grains_W_per_m_K": 0.93, "conductivity_by_axis_within_one_100_nm_grain_W_per_m_K": {"a": 0.7, "b": 0.75, "c": 1.3}, "frequency_below_which_heat_is_carried_in_100_nm_grains_cm-1": {"50%": 68, "90%": 167}, "percent_of_heat_by_the_lowest_three_branches_in_100_nm_grains": 36, "lattice_thermal_diffusivity_mm2_per_s": 0.52, "isochoric_heat_capacity_MJ_per_m3_K": 1.89, "heat_carriers": {"median_free_path_nm": 3.3, "median_speed_km_per_s": 2.2, "median_lifetime_ps": 1.6, "percent_of_heat_capacity_that_carries_half_the_heat": 1.3}, "frequency_below_which_heat_is_carried_cm-1": {"50%": 58, "90%": 163}, "percent_of_heat_by_frequency_cm-1": {"0 to 25": 13, "25 to 50": 31, "50 to 75": 14, "75 to 100": 13, "100 to 125": 11, "125 to 150": 6, "150 to 175": 5, "175 to 200": 2, "200 to 225": 1, "over 225": 4}, "percent_of_heat_by_branch": {"1": 16, "2": 18, "3": 8, "4": 5, "5": 1, "6": 2, "7 to 120": 50}, "modes_that_carry_the_most_heat": [{"branch": 3, "at": "q = (0, 0, 1/13)", "equivalent_wavevectors": 2, "frequency_cm-1": 39, "speed_km_per_s": 5.4, "lifetime_ps": 8.0, "percent_of_heat": 5.8}, {"branch": 2, "at": "q = (0, 1/3, 1/13)", "equivalent_wavevectors": 4, "frequency_cm-1": 30, "speed_km_per_s": 2.9, "lifetime_ps": 11, "percent_of_heat": 4.2}, {"branch": 2, "at": "q = (0, 0, 1/13)", "equivalent_wavevectors": 2, "frequency_cm-1": 20, "speed_km_per_s": 3.1, "lifetime_ps": 15, "percent_of_heat": 3.4}, {"branch": 1, "at": "q = (0, 1/3, 1/13)", "equivalent_wavevectors": 4, "frequency_cm-1": 28, "speed_km_per_s": 2.8, "lifetime_ps": 6.0, "percent_of_heat": 2.2}, {"branch": 1, "at": "q = (0, 1/3, 0)", "equivalent_wavevectors": 2, "frequency_cm-1": 20, "speed_km_per_s": 2.9, "lifetime_ps": 9.2, "percent_of_heat": 2.1}, {"branch": 1, "at": "q = (0, 0, 1/13)", "equivalent_wavevectors": 2, "frequency_cm-1": 20, "speed_km_per_s": 3.0, "lifetime_ps": 9.3, "percent_of_heat": 2.0}, {"branch": 4, "at": "q = (1/3, 0, 0)", "equivalent_wavevectors": 2, "frequency_cm-1": 42, "speed_km_per_s": 4.2, "lifetime_ps": 3.2, "percent_of_heat": 1.9}, {"branch": 2, "at": "q = (1/3, 0, 1/13)", "equivalent_wavevectors": 4, "frequency_cm-1": 32, "speed_km_per_s": 2.9, "lifetime_ps": 4.5, "percent_of_heat": 1.9}], "heat_capacity_weighted_anharmonic_linewidth_percent_of_frequency": 6.0, "cubic_forces_at_classical_thermal_displacements_percent_of_harmonic": 23, "four_phonon_percent_of_heat_carrying_phonons_scattering": 16, "tunnelling_percent_of_conductivity": 44}, "structure": {"cell": {"a": 13.51, "b": 16.473, "c": 3.847}, "sites": [["Y", "4g", 0.2488, 0.1073, 0], ["Y", "4g", 0.3105, 0.8543, 0], ["Y", "4g", 0.4612, 0.2757, 0], ["In", "2a", 0, 0, 0], ["In", "2c", 0, 0.5, 0], ["S", "4g", 0.1116, 0.8824, 0], ["S", "4g", 0.1126, 0.2539, 0], ["S", "4g", 0.1821, 0.713, 0], ["S", "4g", 0.1919, 0.4796, 0], ["S", "4g", 0.404, 0.5861, 0], ["S", "4g", 0.4805, 0.1047, 0]], "relaxed_in": "r²SCAN", "starting_structure": "a calculated one from the Materials Cloud three-dimensional crystals database, as copied in the data set Massive Atomic Diversity"}, "ground_state": {"method": "r²SCAN", "program": "dft", "energy_above_hull_meV_per_atom": 12, "magnetic_order": "none"}, "notes_on_the_results": {"notes": ["The conductivity would be 12% higher without four-phonon scattering, and 1% lower in the relaxation-time approximation.", "Our own correction for the longest sound waves, which phono3py's mesh samples poorly, gives 8% of the conductivity.", "The grains' walls are taken to scatter every phonon. The conductivity in grains includes 0.43 W/(m K) of tunnelling, which was calculated again with the walls' scattering added to the modes' widths. The values by axis within one grain include tunnelling.", "Tunnelling isn't calculated again for the mean values without four-phonon scattering and with one isotope of each element, but is held at 0.43 W/(m K).", "By the fitted force constants, the lowest optical mode at Γ is 36 cm⁻¹, moving the atoms mostly along c, with 88% of its kinetic energy on In (87% on In1); and the lowest mode of the waves that double the cell, at q = (0, 1/2, 0), is 29 cm⁻¹, moving the atoms mostly along c, with 41% of its kinetic energy on In (34% on In1), 35% on Y (14% on Y1 and 11% on Y3) and 24% on S. Under 40 cm⁻¹ the fit can be off by tens of cm⁻¹, and can hide a weak instability. A mode can be low because its atoms are heavy, so these shares needn't show which atom is held most loosely.", "At 600 K its phonons are strongly damped. Heat then also shifts their frequencies, which is left out, and can change the value by a third or more.", "A separate calculation of its harmonic spectrum, by frozen waves, found no imaginary mode at its own wavevectors."]}, "run_times": {"this_property": ["Drawing of randomly displaced supercells: 4 s on 4 vCPUs (AMD EPYC).", "r²SCAN single point, 40 runs: from 19 s (200 atoms, 1 k-point) to 3.2 min (200 atoms, 2×2×2 k-mesh) on 16 vCPUs, summing to 26 min.", "r²SCAN DFPT permittivity and Born charges with their ground state (40 atoms, 28 k-points, further k-points of its own for the field's response): 2.4 min on 16 vCPUs (AMD EPYC).", "phono3py and FourPhonon, phonon Boltzmann transport with three-phonon scattering and randomly sampled four-phonon processes, after a fit of force constants to given forces (40 atoms, 117 three-phonon q-points): 9.3 min on 16 vCPUs (AMD EPYC).", "Together these used 10 vCPU-hours."]}}